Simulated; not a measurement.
{"formula": "Sr2Ir2In", "space_group": "C2/c", "property": "plasma frequency and Fermi velocity", "method": {"name": "r²SCAN", "program": "The DFT code and BoltzTraP2 26.3.1", "known_error": "In our tests on 28 metals, its plasma frequencies missed the measured ones by 13% in the median and were mostly too high, most of all in the magnets Fe and FeSn, at 1.7 and 2.6 times the measured."}, "notes": ["BoltzTraP2 interpolated the bands from 608 irreducible k-points. The sums over the Fermi surface are at 300 K, without spin–orbit coupling. The plasma frequency is Drude's, unscreened. All electrons are taken to have one mean free path λ, which isn't calculated. Correlations that make electrons heavier are left out."], "structure": {"cell": {"a": 10.394, "b": 6.047, "c": 8.11, "beta": 102.7}, "sites": [["Sr", "8f", 0.1469, 0.1411, 0.1434], ["Ir", "8f", 0.1458, 0.3447, 0.509], ["In", "4e", 0, 0.5986, 0.25]], "relaxed_in": "r²SCAN", "starting_structure": "a calculated one, made by putting other elements into a structure from the Materials Project or the Crystallography Open Database and relaxing it with the learned potential PET-OMat"}, "values": {"plasma_frequency_eV": 2.62, "rms_fermi_velocity_1e5_m_per_s": 3.47, "resistivity_times_mean_free_path_1e-16_ohm_m2": 28.0, "lowest_plasma_frequency_eV": 2.01, "highest_plasma_frequency_eV": 3.2, "resistivity_times_mean_free_path_along_best_axis_1e-16_ohm_m2": 20.6, "resistivity_times_mean_free_path_along_worst_axis_1e-16_ohm_m2": 43.9}, "ground_state": {"method": "r²SCAN", "program": "dft", "energy_above_hull_meV_per_atom": 10, "magnetic_order": "none"}, "notes_on_the_results": {"notes": ["The plasma frequency is 3.20 eV at 15° from a, 2.52 along b and 2.01 at 15° from the normal to the ab plane, with a root mean square of 2.62. On their own k-mesh, these sums have 0.54 states per eV and atom at the Fermi level.", "The resistivity times λ is 20.6 × 10⁻¹⁶ Ω m² at 14° from a, 27.9 along b and 43.9 at 14° from the normal to the ab plane, with a harmonic mean of 28.0."]}, "run_times": {"this_property": ["r²SCAN single point with band energies, 5 runs (10 atoms, 192 k-points): from 13 s (bands at 88 k-points) to 33 s (bands at 608 k-points) on 16 vCPUs (AMD EPYC), summing to 2.1 min.", "BoltzTraP2, band interpolation and Boltzmann transport, 3 runs (10 atoms, 6 bands): from 3 s (88 irreducible k-points) to 4 s (608 irreducible k-points) on 4 vCPUs (AMD EPYC), summing to 10 s.", "Together these used 34 vCPU-minutes."]}}